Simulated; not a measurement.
{"formula": "Y2Rh2Ir3B4", "space_group": "Fmmm", "property": "Mössbauer parameters", "of": {"nucleus": "193Ir"}, "method": {"name": "r²SCAN", "program": "dft", "known_error": "These runs use's own PAW data, which differ from the ground state's."}, "notes": ["Spin–orbit coupling is left out, which can move the gradients at and beside Ir. In our tests it moved some heavy elements' by next to nothing, and Bi's in Bi₂Se₃ by over half.", "Where the asymmetry is near 1, the signs and Vzz's axis say little."], "structure": {"cell": {"a": 5.437, "b": 9.741, "c": 11.353}, "sites": [["Y", "8i", 0, 0, 0.3592], ["Rh", "8e", 0.25, 0.25, 0], ["Ir", "4a", 0, 0, 0], ["Ir", "8f", 0.25, 0.25, 0.25], ["B", "16m", 0, 0.1541, 0.1341]], "relaxed_in": "r²SCAN", "starting_structure": "a calculated one from the Open Quantum Materials Database"}, "values": {"sites": {"Ir1": {"isomer_shift_mm_per_s": 0.65, "quadrupole_splitting_mm_per_s": 3.59, "Vzz_1e21_V_per_m2": 20.9, "asymmetry": 0.84, "Vzz_axis": "along a"}, "Ir2": {"isomer_shift_mm_per_s": 0.94, "quadrupole_splitting_mm_per_s": -2.3, "Vzz_1e21_V_per_m2": -13.4, "asymmetry": 0.84, "Vzz_axis": "along a"}}, "mean_isomer_shift_mm_per_s": 0.85}, "ground_state": {"method": "r²SCAN", "program": "dft", "energy_above_hull_meV_per_atom": 0, "magnetic_order": "none"}, "notes_on_the_results": {"notes": ["The parameters are for atoms at rest. Velocities are for the γ ray of 73 keV. The splitting has the sign of eQVzz, for the ground level's tabulated quadrupole moment Q of +751 mb (Stone, IAEA, INDC(NDS)-0833, 2021). A site's number counts its element's sites in the structure's order.", "By Löwdin's projections in the DFT code, Ir1's d orbitals hold 7.84 electrons, and dxy + dx²−y² − (dxz + dyz)/2 − dz² is −0.30, with z along the axis of Vzz; Ir2's d orbitals hold 7.83 electrons, and dxy + dx²−y² − (dxz + dyz)/2 − dz² is +0.17, with z along the axis of Vzz. These counts move charge from anions to cations, so they compare only between sites with like neighbours, and to about 0.03 electron. A positive imbalance makes Vzz more positive, but uneven p orbitals, which aren't counted, often outweigh it.", "The isomer shift is against Ir metal, from the density at the nucleus by a straight line that is fitted to the measured shifts of 7 sites. So few sites make the known error itself unsure, and five of them are complex ions, which we calculated in salts of our own choice."]}, "run_times": {"this_property": ["r²SCAN single point with electric field gradients (11 atoms, 1,372 k-points): 94 s on 4 vCPUs (Intel Xeon).", "r²SCAN single point with electric field gradients on a coarser k-mesh as a check (11 atoms, 9×9×9 k-mesh): 38 s on 4 vCPUs (Intel Xeon).", "r²SCAN single point (11 atoms, 9×9×9 k-mesh): 12 s on 16 vCPUs (AMD EPYC).", "Together these used 12 vCPU-minutes."]}}